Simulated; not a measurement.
{"formula": "Mo0.65Zr0.35S2", "space_group": "R3m", "property": "random alloy", "of": {"alloy": "Mo1-xZrxS2", "x": 0.35}, "method": {"name": "r²SCAN+rVV10 on a special quasirandom cell of 60 atoms, at 0 K and without the entropy of mixing", "program": "The DFT code, and icet 4.0 for the arrangement", "known_error": "We have no test on such alloys, and in our tests on eight alloys of two metals, the mixing energy missed the measured or fitted one by 17 meV per atom on average, and by 48 in Cu–Au."}, "notes": ["The distances are means over each shared site's 6 nearest atoms.", "The formation energy is relative to bcc Mo, ω-Zr (lower in r²SCAN+rVV10 than its usual form) and orthorhombic S₈."], "structure": {"cell": {"a": 3.323, "c": 18.273}, "sites": [[{"Mo": 0.65, "Zr": 0.35}, "3a", 0, 0, 0], ["S", "3a", 0, 0, 0.2489], ["S", "3a", 0, 0, 0.418]], "relaxed_in": "r²SCAN+rVV10", "starting_structure": "one between the relaxed MoS2 and ZrS2, both begun in the structure of MoS2, which is a measured one from the Crystallography Open Database"}, "values": {"mixing_energy_meV_per_atom": 81.1, "interaction_parameter_eV_per_shared_site": 1.069, "formation_energy_eV_per_atom": -1.117, "density_g_per_cm3": 4.52, "volume_Å3_per_atom": 19.42, "volume_above_vegards_law_percent": -0.9, "mean_nearest_neighbour_distances_Å": {"Mo–S": 2.42, "Zr–S": 2.55}}, "ground_state": {"method": "r²SCAN+rVV10", "program": "dft", "energy_above_hull_meV_per_atom": 156}, "notes_on_the_results": {"notes": ["The cell has no gap in r²SCAN+rVV10, so HSE06 wasn't run.", "By a learned potential, ZrS2 would distort in this structure and gain 4 meV per atom. Its energy and volume leave that out, while the alloy's cell was free to distort, so the mixing energy may be too low, and the departure from Vegard's law may be the distortion's.", "Among measured and predicted phases the hull is of MoS2 (P6_3/mmc) and ZrS2 (P-3m1), and lies 75 meV per atom below the end members in this structure, from which the mixing energy is taken.", "The mixing energy takes the end members on the cell's own k-points, and would be 81.1 meV per atom with them on their usual meshes. In our tests on small cells of metals, the k-points left errors of up to 4 meV per atom in the mixing energy.", "Neither end member was found to have moments, and the cell was calculated without spin. Another cell, which was started with parallel spins on Zr, gave a mixing energy of 81.1 meV per atom, at x = 0.35.", "The structure is the supercell's average, in MoS2's symmetry, and the atoms lie up to 0.25 Å from its sites. A learned potential took the relaxation's first steps, and DFT finished it."]}, "run_times": {"this_property": ["r²SCAN+rVV10 single point (3 atoms, 196 k-points, spin-polarised): 3 s on 4 vCPUs (AMD EPYC).", "r²SCAN+rVV10 relaxation, 2 runs (3 atoms): 4 s (196 k-points, 8 steps) and 4 s (722 k-points, 3 steps) on 4 vCPUs (AMD EPYC).", "r²SCAN+rVV10 single point with band energies, 2 runs (3 atoms, 196 k-points): 3 s (bands at 38 k-points) and 4 s (bands at 151 k-points) on 4 vCPUs (AMD EPYC).", "The learned potential PET-MAD, first guess at the structure, which DFT may not use (3 atoms): 15 s on 4 vCPUs (AMD EPYC).", "r²SCAN+rVV10 single point, 4 runs (3 atoms): from 7 s (648 k-points) to 11 s (196 k-points, spin-polarised) on 4 vCPUs (Intel Xeon), summing to 37 s.", "r²SCAN+rVV10 single point, 6 runs: from 6 s (3 atoms, 2,000 k-points) to 18 min (60 atoms, 100 k-points, spin-polarised) on 16 vCPUs, summing to 32 min.", "r²SCAN+rVV10 relaxation, 4 runs (3 atoms): from 7 s (196 k-points, 5 steps) to 10 s (256 k-points, 7 steps) on 4 vCPUs (Intel Xeon), summing to 35 s.", "r²SCAN+rVV10 relaxation, 3 runs (60 atoms, 3×3×3 k-mesh): from 2.1 min (6 steps) to 22 min (spin-polarised, 7 steps) on 16 vCPUs, summing to 33 min.", "r²SCAN+rVV10 single point with band energies, 3 runs (3 atoms, 432 k-points): from 5 s (bands at 12 k-points) to 11 s (bands at 181 k-points) on 4 vCPUs (Intel Xeon), summing to 23 s.", "r²SCAN+rVV10 single point with band energies, 3 runs (60 atoms, 48 k-points): from 79 s (bands at 46 k-points) to 7.5 min (bands at 156 k-points) on 16 vCPUs, summing to 12 min.", "The learned potential PET-OMat, relaxations of the shaken end members, with the choice of their supercell (60 atoms): 2.4 min on 4 vCPUs (AMD EPYC).", "icet and the learned potential PET-OMat, search for a special quasirandom structure, and its relaxation to start DFT from (60 atoms): 89 s on 4 vCPUs (AMD EPYC).", "r²SCAN+rVV10 relaxation, unconverged (60 atoms, 3×3×3 k-mesh, 6 steps): 3.0 min on 16 vCPUs (Intel Xeon).", "Together these used 22 vCPU-hours.", "Its runs, timed or not, include those on its pure end members."]}}